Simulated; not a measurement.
{"formula": "BiScV2O8", "space_group": "P-3m1", "property": "effective masses", "method": {"name": "r²SCAN without spin–orbit coupling or phonons, as the bare bands' conductivity masses, averaged over each edge's carriers at 300 K", "program": "The DFT code and BoltzTraP2 26.3.1", "known_error": "Without spin–orbit coupling, masses in compounds of Tl, Pb, Bi, Po or At can be far off, and in our tests on two lead chalcogenides were about four times the measured ones or more."}, "notes": ["A carrier's mass is the harmonic mean over directions.", "The distance to the next band is the least at one k-point, among the states within 0.1 eV of the edge.", "Spin–orbit coupling on its heavy atoms can change the masses markedly.", "The remaining notes are on the crystal's structure and ground state.", "With spin–orbit coupling a gap in r²SCAN is usually too narrow, so it needn't be nearer the real one than the gap without."], "structure": {"cell": {"a": 5.624, "c": 6.443}, "sites": [["Bi", "1a", 0, 0, 0], ["Sc", "1b", 0, 0, 0.5], ["V", "2d", "1/3", "2/3", 0.2072], ["O", "2d", "1/3", "2/3", 0.9558], ["O", "6i", 0.1615, 0.8385, 0.2845]], "relaxed_in": "r²SCAN", "starting_structure": "a calculated one from the Alexandria database"}, "values": {"electron_mass_mₑ": 1.8, "electron_masses_by_direction_mₑ": {"in the ab plane": 1.2, "along c": 32}, "electron_density_of_states_mass_mₑ": 4.1, "effective_density_of_conduction_states_at_300_K_per_cm3": 2.1e+20, "conduction_bottom_at": "A", "distance_to_the_next_conduction_band_eV": 0.0, "hole_mass_mₑ": 1.7, "hole_masses_by_direction_mₑ": {"in the ab plane": 4.8, "along c": 0.73}, "hole_density_of_states_mass_mₑ": 3.5, "effective_density_of_valence_states_at_300_K_per_cm3": 1.6e+20, "valence_top_at": "H", "distance_to_the_next_valence_band_eV": 0.63}, "ground_state": {"method": "r²SCAN", "program": "dft", "energy_above_hull_meV_per_atom": 84, "magnetic_order": "none"}, "notes_on_the_results": {"notes": ["Two bands meet at the conduction bottom, to within 5 meV.", "The remaining notes are on the crystal's structure and ground state.", "Without spin–orbit coupling, a wide gap in r²SCAN of an oxide of Bi is typically within about 10% of the measured edge of absorption."]}, "run_times": {"this_property": ["r²SCAN single point with band energies (12 atoms, 4×4×4 k-mesh, bands at 55 k-points): 10 s on 4 vCPUs (AMD EPYC).", "r²SCAN single point with band energies, 4 runs (12 atoms, 4×4×4 k-mesh): from 7 s to 11 s (both of those: bands at 320 k-points) on 16 vCPUs (AMD EPYC), summing to 35 s.", "BoltzTraP2, band interpolation and Boltzmann transport (12 atoms, 7 bands, 492 irreducible k-points): 9 s on 4 vCPUs (AMD EPYC).", "Together these used 11 vCPU-minutes."]}}